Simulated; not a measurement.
{"formula": "C9H14N2O2S2", "space_group": "P-1", "property": "Bader charges", "method": {"name": "r²SCAN+rVV10, with Bader's analysis of the density", "program": "our DFT code", "known_error": "In our tests on over 100 crystals, our DFT code's and VASP's mean charges of an element differed by 0.01 e in the median, and by about 0.3 e at most, in perchlorates, where our DFT code's match a calculation with all the electrons."}, "notes": ["Sites are numbered by element in the order of the structure's list, and are given only where an element's atoms differ by 0.05 e or more.", "A Bader charge is not an oxidation state: in a salt it's usually smaller, and in an alloy it also counts how the atoms share the space.", "Our own script averages the atoms' charges, and gives any maximum of the density on a bond between two like atoms of a non-metal or metalloid to those atoms.", "The remaining notes are on the crystal's structure and ground state.", "In a crystal of molecules, the gap in r²SCAN+rVV10 was typically 35 to 45% narrower than by G₀W₀ in our tests."], "structure": {"cell": {"a": 6.455, "b": 7.035, "c": 12.569, "alpha": 101.91, "beta": 92.58, "gamma": 92.24}, "sites": [["C", "2i", 0.026, 0.4786, 0.2], ["C", "2i", 0.2828, 0.814, 0.649], ["C", "2i", 0.289, 0.9766, 0.7498], ["C", "2i", 0.2982, 0.2915, 0.2416], ["C", "2i", 0.3612, 0.1181, 0.2913], ["C", "2i", 0.377, 0.7138, 0.4263], ["C", "2i", 0.4123, 0.8802, 0.1238], ["C", "2i", 0.4346, 0.243, 0.9404], ["C", "2i", 0.4478, 0.2338, 0.4889], ["H", "2i", 0.0619, 0.4456, 0.1145], ["H", "2i", 0.0981, 0.6193, 0.2397], ["H", "2i", 0.141, 0.5236, 0.7917], ["H", "2i", 0.1722, 0.8393, 0.5864], ["H", "2i", 0.2001, 0.9373, 0.8145], ["H", "2i", 0.2307, 0.1098, 0.73], ["H", "2i", 0.2453, 0.6718, 0.667], ["H", "2i", 0.2236, 0.0405, 0.3115], ["H", "2i", 0.2743, 0.8353, 0.4307], ["H", "2i", 0.2816, 0.5901, 0.4406], ["H", "2i", 0.3124, 0.1516, 0.9653], ["H", "2i", 0.3601, 0.3348, 0.891], ["H", "2i", 0.4385, 0.6774, 0.3461], ["H", "2i", 0.4887, 0.6669, 0.9871], ["O", "2i", 0.0999, 0.3281, 0.2529], ["O", "2i", 0.4221, 0.3835, 0.2004], ["N", "2i", 0.496, 0.8177, 0.6138], ["N", "2i", 0.4892, -0.006, 0.2169], ["S", "2i", 0.163, 0.8799, 0.0824], ["S", "2i", 0.2002, 0.24, 0.5225]], "relaxed_in": "r²SCAN+rVV10", "starting_structure": "a measured one from the Crystallography Open Database"}, "values": {"mean_charges_e": {"C": 0.43, "H": 0.07, "O": -1.19, "N": -1.25, "S": 0.01}, "charges_of_unlike_sites_e": {"C1": 0.4, "C2": 0.32, "C3": 0.32, "C4": 1.7, "C5": 0.72, "C6": -0.04, "C7": 0.21, "C8": -0.02, "C9": 0.22, "H1": 0.08, "H2": 0.06, "H3": 0.06, "H4": 0.1, "H5": 0.09, "H6": 0.06, "H7": 0.08, "H8": 0.12, "H9": 0.05, "H10": 0.07, "H11": 0.07, "H12": 0.05, "H13": 0.07, "H14": 0.08, "O1": -1.15, "O2": -1.23}, "mean_basin_volumes_Å3": {"C": 8.1, "H": 6.3, "O": 15.7, "N": 10.6, "S": 32.2}}, "ground_state": {"method": "r²SCAN+rVV10", "program": "our DFT code", "energy_above_hull_meV_per_atom": 191, "magnetic_order": "none"}, "run_times": {"this_property": ["Our DFT code, r²SCAN+rVV10 single point with Bader charges (58 atoms, 72 k-points): 34 s on 16 vCPUs (AMD EPYC)."]}}